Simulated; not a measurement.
{"formula": "NaNiRhCl6", "space_group": "P-31c", "property": "magnetic ground state among collinear orders", "method": {"name": "r²SCAN+U (U = 2.4 eV on Ni)", "program": "dft", "known_error": "On oxides and halides with a U in our tests, it told rightly whether a magnet has a net moment or is an antiferromagnet in 158 of 184, missed measured ordered moments by 0.3 μB on average, and gave an order to 10 of 11 that really have none. Its competing phases and elements may have used any of our builds. Put on one zero, their energies agreed within 0.13 meV per atom in nine of ten, but about one magnetic run in fifty ended in another state."}, "notes": ["The moments are spins alone, and a site's is that within a sphere whose radius is about 0.4 of its atom's shortest bond.", "In our tests on five chlorides and bromides, the gap in r²SCAN with a U was up to 1.5 eV too narrow."], "caution": "Some of these results are doubtful; see the notes after them.", "structure": {"cell": {"a": 6.145, "c": 12.241}, "sites": [["Na", "2b", 0, 0, 0], ["Ni", "2c", "1/3", "2/3", 0.25], ["Rh", "2d", "2/3", "1/3", 0.25], ["Cl", "12i", 0.0076, 0.3645, 0.6408]], "relaxed_in": "r²SCAN+U (U = 2.4 eV on Ni)", "starting_structure": "a calculated one from the Alexandria database"}, "values": {"magnetic_order": "ferromagnetic", "kind_of_order_is_decided_in_this_method": false, "net_moment_μB_per_formula_unit": 2.0, "magnetisation_T": 0.12, "site_moments_μB": {"Ni": 1.68, "Cl": 0.04}, "list_of_orders": [{"order": "spins opposed in none of the Ni–Ni pairs at 6.15 Å and all at 7.07 Å", "energy_meV_per_magnetic_atom": -0.1}, {"order": "spins opposed in none of the Ni–Ni pairs at 6.15 Å and half at 7.07 Å", "energy_meV_per_magnetic_atom": 0.0}, {"order": "parallel spins", "energy_meV_per_magnetic_atom": 0}, {"order": "spins opposed in 2/3 of the Ni–Ni pairs at 6.15 Å and 2/3 at 7.07 Å", "energy_meV_per_magnetic_atom": 0.1}]}, "ground_state": {"method": "r²SCAN+U", "program": "dft", "energy_above_hull_meV_per_atom": 13}, "notes_on_the_results": {"notes": ["By their coarse meshes of k-points, the list's energies can be several meV off.", "The lowest orders that were compared lie within 1 meV per magnetic atom of each other, so in this method the crystal would order only below about 10 K, if at all, unless other pairs of spins couple more strongly.", "The magnetic order is undecided, since the lowest states are too close to rank with confidence. One of them has opposed spins and no net moment, and the values are for another.", "No state is clearly lower than this one, of those found from seven collinear starts. The list's distances and energies, per Ni, are from rougher runs with fewer k-points, on the structure relaxed from parallel spins. With the full k-points, and relaxed only where that promised a gain, the best other state lies 0.1 meV per Ni lower. That is so slight that parallel spins are shown by convention. The list leaves out further states, from +0.1 up."]}}